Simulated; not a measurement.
{"formula": "CoSnGe", "space_group": "F-43m", "property": "plasma frequency and Fermi velocity", "method": {"name": "r²SCAN", "program": "The DFT code and BoltzTraP2 26.3.1", "known_error": "In our tests on 28 metals, its plasma frequencies missed the measured ones by 13% in the median and were mostly too high, most of all in the magnets Fe and FeSn, at 1.7 and 2.6 times the measured."}, "notes": ["BoltzTraP2 interpolated the bands from 145 irreducible k-points. The sums over the Fermi surface are at 300 K, without spin–orbit coupling. The plasma frequency is Drude's, unscreened. All electrons are taken to have one mean free path λ, which isn't calculated. Correlations that make electrons heavier are left out.", "The remaining notes are on the crystal's structure and ground state.", "r²SCAN puts the magnetic metals Cr, Fe and Co too low in energy beside many of their compounds, so one that has been made can seem unstable, most of all where that element is among its competing phases. r²SCAN puts grey tin, the reference for Sn, about 0.1 eV per atom too far below white tin, the metal (against the real difference in Mehl et al., arXiv:2010.07168). So a metal's formation energy can be about 0.1 eV too high for each Sn atom, as our fit to measured intermetallics also finds, with a wide scatter. That changes its energy above the hull only where elemental Sn is a competing phase."], "values": {"plasma_frequency_eV": 5.3, "rms_fermi_velocity_1e5_m_per_s": 6.21, "resistivity_times_mean_free_path_1e-16_ohm_m2": 11.1}, "structure": {"cell": {"a": 5.891}, "sites": [["Co", "4a", 0, 0, 0], ["Sn", "4c", 0.25, 0.25, 0.25], ["Ge", "4d", 0.75, 0.75, 0.75]], "relaxed_in": "r²SCAN", "starting_structure": "a calculated one from the Alexandria database"}, "ground_state": {"method": "r²SCAN", "program": "dft", "energy_above_hull_meV_per_atom": 145, "magnetic_order": "none"}, "notes_on_the_results": {"notes": ["On their own k-mesh, these sums have 0.48 states per eV and atom at the Fermi level."]}, "run_times": {"this_property": ["r²SCAN single point with band energies, 3 runs (3 atoms, 1,024 k-points): from 6 s (bands at 56 k-points) to 11 s (bands at 320 k-points) on 4 vCPUs (AMD EPYC), summing to 26 s.", "BoltzTraP2, band interpolation and Boltzmann transport, 2 runs (3 atoms, 3 bands): 8 s (56 irreducible k-points) and 9 s (145 irreducible k-points) on 4 vCPUs (Intel Xeon).", "Together these used 2.9 vCPU-minutes."]}}